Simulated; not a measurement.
{"material": "AuCu₃ on α-Ga₂O₃(0001)", "family": "contacts to zinc oxide and gallium oxide", "design": {"semiconductor": "alpha-Ga2O3", "face": "(0001)", "contact": "AuCu3"}, "name": "AuCu₃ on α-Ga₂O₃(0001)", "semiconductor": "alpha-Ga2O3", "semiconductor_face": "(0001)", "contact": "AuCu3", "contact_structure": "relaxed from COD 9013496", "contact_space_group": "Pm-3m", "spin": "none, so any magnetic order is left out", "terminating_element": null, "segregated_element": null, "method": "Periodic cells of alternating semiconductor and contact, each with two interfaces and its own orientation of the contact, which takes the strain. The learned potential PET-MAD chose each cell's endings and arrangement. Our DFT code then relaxed all but the semiconductor's middle in r²SCAN (PAW, 480 eV). That build's own runs of the bulk crystals set its energies and levels against tables of the crystals' lattices, energies of formation and HSE06 band edges. Those tables and the comparison with measurements were made beforehand, with older builds of our DFT code. The potential searched cell 2 twice, on slabs with 6 and with 12 Å of the contact, and the first structure was kept unless the second was over 0.02 J/m² lower by that potential. A barrier joins r²SCAN's Fermi level to the bulk's HSE06 band edges through the electrostatic potential in that middle, with spin–orbit coupling in the valence edge. It and the interface energy are means of the cell's two interfaces. The interface energy is against the bulk semiconductor and the strained contact, whose strain energy is the learned potential's, at the chemical potentials given, which are in the middle of any range that is left free, and against the pure element for any added atoms. That with no reservoir has each cell at the potentials that favour it least, of those that the two crystals allow. A relaxation has settled once its forces are under 0.12 eV/Å and the next step promises under 0.03 eV, or once they are under 0.35 eV/Å and two steps have gained under 0.03 eV.", "check_against_measurements": {"summary": "This method failed its comparison with measurements on such contacts. Against published electron barriers of 28 contacts on ZnO and β-Ga₂O₃, it was 0.57 eV off (root mean square), and 0.28 eV too low on average. The difference between two contacts was 0.75 eV off, which is worse than the 0.25 eV of predicting none, as it makes barriers vary with the metal far more than measured ones do. Compounds and interface energies are unchecked. That comparison came before the search was made to favour stoichiometric faces, and a rerun of most of its cases was still worse than predicting none. The calculated gaps of ZnO and β-Ga₂O₃ are only 2.50 and 4.19 eV, against a measured 3.35 (as quoted in Allen's thesis, University of Canterbury, 2008) and 4.88 (as quoted by Mock et al., Physical Review B 96, 245205, 2017), so hole barriers are probably too low. So these values are this method's, and aren't known to be a real contact's.", "properties": {}}, "notes": ["every interface is clean and at 0 K; the search lets the outer 3 to 4 Å of each crystal mix, which for a reactive metal can take up most or all of the contact, as that may be only 11 Å thick", "the search is short and can miss the lowest arrangement, and the barriers have no image lowering or band bending", "the k-mesh is shifted to leave out the zone's centre, so states at a band's very edge aren't sampled; a negative barrier means that the Fermi level lies in the band, and its size is rough", "VASP supplied the band edges' small steps from the k-mesh to the true extrema, and the spin–orbit shift", "in choosing the cells, any more or less O than a stoichiometric face has was priced at whichever end of the semiconductor's range of chemical potentials favours it least"], "electron_barrier_eV": 1.8, "hole_barrier_eV": 2.83, "hse06_band_gap_eV": 4.62, "interface_energy_J_per_m2": 1.35, "interface_energy_with_no_reservoir_J_per_m2": 1.37, "values_are": "means over the cells", "cells_without_a_result": 0, "barrier_standard_error_eV": 0.19, "barrier_standard_error_is": "from the 0.27 eV by which such a contact's cells usually scatter", "chemical_potentials_against_the_elements_eV": {"Ga": -2.59, "O": -1.72, "Au": -0.08, "Cu": -0.03}, "cells": [{"contact_face": "(100)", "contact_strains_percent": [-1.9, -5.6], "area_angstrom2": 64.5, "formula": "Au20Cu52Ga54O81", "electron_barrier_eV": 1.92, "hole_barrier_eV": 2.7, "interface_energy_J_per_m2": 1.64, "k_mesh": [6, 2, 1], "largest_force_eV_per_angstrom": 0.031, "relaxation_settled": true, "thickest_mixed_layer_angstrom": 0.0, "contact_atoms": 72, "contact_atoms_over_3.6_angstrom_from_the_semiconductors": 50, "structure_from_the_learned_potential": {"lattice_angstrom": [[4.984, 0.0, 0.0], [-2.492, 12.95, 0.0], [-1.914, 2.492, 35.403]], "species": ["Cu", "Cu", "Cu", "Cu", "Cu", "Cu", "Cu", "Cu", "Cu", "Cu", "Cu", "Cu", "Cu", "Cu", "Au", "Cu", "Au", "Au", "Au", "Au", "Cu", "Cu", "Ga", "Ga", "Ga", "O", "O", "O", "O", "O", "O", "O", "O", "O", "Ga", "Ga", "Ga", "Ga", "Ga", "Ga", "O", "O", "O", "O", "O", "O", "O", "O", "O", "Ga", "Ga", "Ga", "Ga", "Ga", "Ga", "O", "O", "O", "O", "O", "O", "O", "O", "O", "Ga", "Ga", "Ga", "Ga", "Ga", "Ga", "O", "O", "O", "O", "O", "O", "O", "O", "O", "Ga", "Ga", "Ga", "Ga", "Ga", "Ga", "O", "O", "O", "O", "O", "O", "O", "O", "O", "Ga", "Ga", "Ga", "Ga", "Ga", "Ga", "O", "O", "O", "O", "O", "O", "O", "O", "O", "Ga", "Ga", "Ga", "Ga", "Ga", "Ga", "O", "O", "O", "O", "O", "O", "O", "O", "O", "Ga", "Ga", "Ga", "Ga", "Ga", "Ga", "O", "O", "O", "O", "O", "O", "O", "O", "O", "Ga", "Ga", "Ga", "Ga", "Ga", "Ga", "O", "O", "O", "O", "O", "O", "O", "O", "O", "Ga", "Ga", "Ga", "Cu", "Cu", "Au", "Au", "Au", "Cu", "Au", "Au", "Cu", "Cu", "Cu", "Cu", "Cu", "Cu", "Cu", "Cu", "Cu", "Cu", "Cu", "Cu", "Cu", "Au", "Cu", "Au", "Cu", "Au", "Cu", "Au", "Cu", "Au", "Cu", "Cu", "Cu", "Cu", "Cu", "Cu", "Cu", "Cu", "Cu", "Cu", "Cu", "Au", "Cu", "Au", "Cu", "Au", "Cu", "Au", "Cu", "Au"], "cartesian_positions_angstrom": [[2.21, 7.83, -14.094], [-0.286, 7.857, -14.087], [-0.187, 10.458, -14.064], [2.297, 10.503, -14.042], [-0.271, 5.242, -14.024], [2.234, 5.22, -14.004], [-0.123, 2.654, -13.98], [2.478, 0.078, -13.923], [4.955, 0.098, -13.93], [2.379, 2.672, -13.931], [0.921, 6.564, -12.302], [-1.514, 9.141, -12.303], [1.29, 1.336, -12.077], [3.52, 4.036, -12.102], [0.966, 9.147, -12.136], [1.245, 11.753, -12.058], [3.379, 6.617, -12.04], [-1.234, 11.719, -11.955], [3.784, 1.447, -11.892], [1.018, 3.888, -11.943], [2.471, 10.159, -10.345], [-0.012, 5.633, -10.324], [2.52, 7.167, -9.633], [-0.028, 11.569, -9.601], [0.015, 2.827, -9.581], [1.707, 8.727, -9.045], [4.048, 1.372, -9.03], [-0.936, 10.052, -8.981], [1.556, 5.727, -8.984], [1.741, 2.821, -8.989], [-0.731, 7.093, -8.962], [1.65, 0.111, -8.972], [1.703, 11.419, -8.948], [-0.792, 4.386, -8.937], [0.02, 8.636, -8.118], [2.48, 4.297, -8.091], [4.974, 0.011, -8.09], [2.483, 1.439, -7.763], [2.506, 10.075, -7.556], [-0.005, 5.753, -7.546], [0.768, 9.942, -6.743], [-1.52, 8.628, -6.745], [0.768, 7.321, -6.741], [3.457, 0.018, -6.752], [3.239, 2.98, -6.747], [0.776, 1.317, -6.74], [3.251, 5.633, -6.728], [-1.733, 11.618, -6.717], [0.967, 4.331, -6.71], [2.495, 7.19, -5.886], [0.01, 11.535, -5.9], [-0.011, 2.858, -5.914], [2.489, 4.298, -5.291], [0.002, 8.64, -5.295], [4.987, 0.012, -5.306], [-0.759, 4.188, -4.485], [1.739, 5.884, -4.483], [-0.974, 7.197, -4.49], [1.739, 8.505, -4.489], [-0.754, 10.2, -4.487], [1.514, 11.513, -4.491], [-0.757, 12.818, -4.481], [4.228, 1.569, -4.482], [1.506, 2.874, -4.478], [0.0, 5.755, -3.657], [2.492, 10.072, -3.657], [2.492, 1.439, -3.657], [2.492, 7.194, -3.064], [0.0, 11.511, -3.064], [0.0, 2.878, -3.064], [3.249, 8.761, -2.24], [0.757, 7.066, -2.24], [3.471, 5.755, -2.24], [3.249, 0.128, -2.24], [-1.736, 11.382, -2.24], [0.979, 10.072, -2.24], [0.757, 4.445, -2.24], [3.249, 2.75, -2.24], [0.979, 1.439, -2.24], [0.0, 8.633, -1.417], [0.0, 0.0, -1.417], [2.492, 4.316, -1.417], [0.0, 5.755, -0.823], [2.492, 10.072, -0.823], [2.492, 1.439, -0.823], [1.736, 5.627, 0.0], [-0.757, 7.322, 0.0], [1.513, 8.633, 0.0], [-0.757, 9.944, 0.0], [1.736, 11.639, 0.0], [-0.979, 12.95, 0.0], [4.228, 1.311, 0.0], [1.736, 3.006, 0.0], [4.005, 4.316, 0.0], [2.492, 7.194, 0.823], [0.0, 11.511, 0.823], [0.0, 2.878, 0.823], [0.0, 8.633, 1.417], [2.492, 12.95, 1.417], [2.492, 4.316, 1.417], [0.757, 10.2, 2.24], [3.249, 8.505, 2.24], [0.979, 7.194, 2.24], [0.757, 1.567, 2.24], [0.757, 12.821, 2.24], [-1.513, 11.511, 2.24], [3.249, 5.884, 2.24], [0.757, 4.188, 2.24], [3.471, 2.878, 2.24], [2.492, 10.072, 3.064], [2.492, 1.439, 3.064], [0.0, 5.755, 3.064], [2.492, 7.194, 3.657], [0.0, 11.511, 3.657], [0.0, 2.878, 3.657], [-0.754, 7.058, 4.479], [1.729, 8.765, 4.477], [-0.982, 10.076, 4.476], [1.741, 11.388, 4.484], [1.734, 0.131, 4.49], [4.001, 1.439, 4.492], [1.734, 2.753, 4.496], [-0.752, 4.448, 4.491], [1.52, 5.744, 4.491], [-0.007, 8.637, 5.275], [2.493, 12.953, 5.306], [2.501, 4.309, 5.3], [2.487, 10.086, 5.889], [2.492, 1.431, 5.908], [0.001, 5.752, 5.885], [-1.522, 8.63, 6.691], [0.793, 7.3, 6.716], [0.758, 1.331, 6.742], [0.763, 9.994, 6.739], [0.955, 12.922, 6.755], [3.265, 3.001, 6.748], [3.249, 5.634, 6.759], [-1.727, 11.624, 6.762], [0.926, 4.322, 6.798], [2.505, 7.212, 7.661], [-0.006, 2.852, 7.722], [-0.009, 11.518, 7.73], [0.012, 8.652, 8.027], [4.977, -0.013, 8.084], [2.479, 4.305, 8.075], [-0.937, 7.264, 8.896], [1.676, 8.516, 8.916], [4.22, 1.494, 8.944], [-0.716, 10.125, 8.974], [1.548, 2.934, 8.993], [-0.833, 12.826, 8.995], [1.782, 5.829, 9.049], [4.114, 4.182, 9.083], [1.57, 11.58, 9.102], [-0.018, 5.777, 9.334], [2.523, 10.043, 9.441], [2.469, 1.433, 9.502], [1.487, 11.659, 11.333], [3.899, 3.967, 11.244], [-0.995, 11.655, 11.556], [1.414, 3.819, 11.605], [4.136, 1.352, 11.597], [2.043, 6.343, 11.146], [1.587, 8.951, 11.63], [-0.485, 6.501, 11.717], [-0.905, 9.061, 11.691], [1.639, 1.268, 11.863], [2.909, 5.152, 13.4], [2.886, -0.064, 13.51], [0.354, 10.386, 13.483], [2.914, 2.652, 13.516], [0.438, 5.108, 13.617], [2.823, 10.346, 13.504], [0.38, 2.564, 13.607], [2.868, 7.672, 13.503], [0.338, -0.051, 13.534], [0.394, 7.826, 13.664], [1.603, 11.639, 15.495], [-0.888, 11.628, 15.491], [-0.862, 9.044, 15.509], [1.644, 9.067, 15.512], [4.188, 3.859, 15.534], [1.707, 3.865, 15.524], [1.624, 1.27, 15.476], [4.109, 1.276, 15.5], [1.625, 6.455, 15.509], [-0.876, 6.429, 15.49], [2.862, 0.002, 17.456], [0.359, 10.34, 17.454], [2.853, 10.343, 17.466], [2.857, 7.728, 17.462], [2.916, 5.154, 17.486], [2.932, 2.577, 17.484], [0.443, 2.572, 17.477], [0.369, -0.005, 17.45], [0.358, 7.733, 17.45], [0.424, 5.153, 17.483], [1.6, 11.648, 19.399], [-0.886, 11.648, 19.386], [-0.918, 9.034, 19.41], [1.575, 9.028, 19.399], [4.214, 3.87, 19.483], [1.715, 3.861, 19.468], [1.678, 1.289, 19.44], [4.172, 1.301, 19.437], [1.633, 6.44, 19.447], [-0.857, 6.442, 19.442]]}, "structure_relaxed_in_r2scan": {"lattice_angstrom": [[4.984, 0.0, 0.0], [-2.492, 12.95, 0.0], [-1.913, 2.482, 35.481]], "species": ["Cu", "Cu", "Cu", "Cu", "Cu", "Cu", "Cu", "Cu", "Cu", "Cu", "Cu", "Cu", "Cu", "Cu", "Au", "Cu", "Au", "Au", "Au", "Au", "Cu", "Cu", "Ga", "Ga", "Ga", "O", "O", "O", "O", "O", "O", "O", "O", "O", "Ga", "Ga", "Ga", "Ga", "Ga", "Ga", "O", "O", "O", "O", "O", "O", "O", "O", "O", "Ga", "Ga", "Ga", "Ga", "Ga", "Ga", "O", "O", "O", "O", "O", "O", "O", "O", "O", "Ga", "Ga", "Ga", "Ga", "Ga", "Ga", "O", "O", "O", "O", "O", "O", "O", "O", "O", "Ga", "Ga", "Ga", "Ga", "Ga", "Ga", "O", "O", "O", "O", "O", "O", "O", "O", "O", "Ga", "Ga", "Ga", "Ga", "Ga", "Ga", "O", "O", "O", "O", "O", "O", "O", "O", "O", "Ga", "Ga", "Ga", "Ga", "Ga", "Ga", "O", "O", "O", "O", "O", "O", "O", "O", "O", "Ga", "Ga", "Ga", "Ga", "Ga", "Ga", "O", "O", "O", "O", "O", "O", "O", "O", "O", "Ga", "Ga", "Ga", "Ga", "Ga", "Ga", "O", "O", "O", "O", "O", "O", "O", "O", "O", "Ga", "Ga", "Ga", "Cu", "Cu", "Au", "Au", "Au", "Cu", "Au", "Au", "Cu", "Cu", "Cu", "Cu", "Cu", "Cu", "Cu", "Cu", "Cu", "Cu", "Cu", "Cu", "Cu", "Au", "Cu", "Au", "Cu", "Au", "Cu", "Au", "Cu", "Au", "Cu", "Cu", "Cu", "Cu", "Cu", "Cu", "Cu", "Cu", "Cu", "Cu", "Cu", "Au", "Cu", "Au", "Cu", "Au", "Cu", "Au", "Cu", "Au"], "cartesian_positions_angstrom": [[2.234, 7.829, -14.115], [-0.265, 7.848, -14.103], [-0.171, 10.446, -14.093], [2.323, 10.504, -14.056], [-0.264, 5.244, -14.046], [2.241, 5.221, -14.022], [-0.132, 2.653, -14.003], [2.472, 0.08, -13.956], [4.951, 0.092, -13.958], [2.369, 2.681, -13.962], [0.931, 6.553, -12.307], [-1.478, 9.152, -12.308], [1.261, 1.328, -12.109], [3.514, 4.045, -12.11], [1.002, 9.141, -12.17], [1.272, 11.757, -12.063], [3.39, 6.628, -12.034], [-1.209, 11.715, -11.982], [3.753, 1.447, -11.933], [1.01, 3.882, -11.958], [2.466, 10.176, -10.367], [-0.012, 5.623, -10.326], [2.52, 7.162, -9.638], [-0.044, 11.575, -9.616], [0.023, 2.825, -9.584], [1.707, 8.726, -9.034], [4.053, 1.383, -9.003], [-0.948, 10.056, -8.966], [1.55, 5.729, -8.962], [1.734, 2.823, -8.951], [-0.736, 7.086, -8.945], [1.649, 0.107, -8.934], [1.693, 11.418, -8.944], [-0.789, 4.383, -8.929], [0.015, 8.637, -8.114], [2.482, 4.299, -8.075], [4.969, 0.008, -8.079], [2.481, 1.438, -7.754], [2.502, 10.074, -7.571], [-0.002, 5.754, -7.548], [0.766, 9.942, -6.736], [-1.521, 8.631, -6.736], [0.766, 7.322, -6.729], [3.456, 0.017, -6.738], [3.236, 2.981, -6.728], [0.775, 1.315, -6.717], [3.253, 5.632, -6.718], [-1.744, 11.613, -6.703], [0.965, 4.336, -6.693], [2.496, 7.192, -5.884], [0.004, 11.533, -5.901], [-0.011, 2.859, -5.908], [2.489, 4.299, -5.286], [0.003, 8.64, -5.297], [4.985, 0.011, -5.302], [-0.761, 4.188, -4.477], [1.74, 5.886, -4.477], [-0.974, 7.199, -4.484], [1.738, 8.505, -4.482], [-0.754, 10.196, -4.482], [1.512, 11.511, -4.486], [-0.759, 12.817, -4.474], [4.227, 1.569, -4.474], [1.507, 2.876, -4.47], [0.0, 5.755, -3.657], [2.492, 10.072, -3.657], [2.492, 1.439, -3.657], [2.492, 7.194, -3.064], [0.0, 11.511, -3.064], [0.0, 2.878, -3.064], [3.249, 8.761, -2.24], [0.757, 7.066, -2.24], [3.471, 5.755, -2.24], [3.249, 0.128, -2.24], [-1.736, 11.382, -2.24], [0.979, 10.072, -2.24], [0.757, 4.445, -2.24], [3.249, 2.75, -2.24], [0.979, 1.439, -2.24], [0.0, 8.633, -1.417], [0.0, 0.0, -1.417], [2.492, 4.316, -1.417], [0.0, 5.755, -0.823], [2.492, 10.072, -0.823], [2.492, 1.439, -0.823], [1.736, 5.627, 0.0], [-0.757, 7.322, 0.0], [1.513, 8.633, 0.0], [-0.757, 9.944, 0.0], [1.736, 11.639, 0.0], [-0.979, 12.95, 0.0], [4.228, 1.311, 0.0], [1.736, 3.006, 0.0], [4.005, 4.316, 0.0], [2.492, 7.194, 0.823], [0.0, 11.511, 0.823], [0.0, 2.878, 0.823], [0.0, 8.633, 1.417], [2.492, 12.95, 1.417], [2.492, 4.316, 1.417], [0.757, 10.2, 2.24], [3.249, 8.505, 2.24], [0.979, 7.194, 2.24], [0.757, 1.567, 2.24], [0.757, 12.821, 2.24], [-1.513, 11.511, 2.24], [3.249, 5.884, 2.24], [0.757, 4.188, 2.24], [3.471, 2.878, 2.24], [2.492, 10.072, 3.064], [2.492, 1.439, 3.064], [0.0, 5.755, 3.064], [2.492, 7.194, 3.657], [0.0, 11.511, 3.657], [0.0, 2.878, 3.657], [-0.754, 7.059, 4.468], [1.726, 8.768, 4.463], [-0.984, 10.078, 4.465], [1.743, 11.392, 4.476], [1.735, 0.132, 4.483], [4.001, 1.437, 4.487], [1.736, 2.756, 4.487], [-0.755, 4.446, 4.481], [1.517, 5.741, 4.479], [-0.008, 8.639, 5.268], [2.495, 12.954, 5.31], [2.5, 4.31, 5.296], [2.486, 10.089, 5.889], [2.492, 1.43, 5.909], [-0.001, 5.754, 5.883], [-1.523, 8.63, 6.662], [0.795, 7.305, 6.688], [0.754, 1.333, 6.731], [0.756, 9.998, 6.717], [0.954, 12.923, 6.75], [3.266, 3.0, 6.738], [3.238, 5.633, 6.731], [-1.726, 11.628, 6.75], [0.925, 4.32, 6.78], [2.502, 7.217, 7.645], [-0.007, 2.856, 7.722], [-0.007, 11.516, 7.738], [0.01, 8.653, 8.01], [4.978, -0.019, 8.083], [2.475, 4.312, 8.062], [-0.938, 7.257, 8.843], [1.679, 8.526, 8.878], [4.221, 1.493, 8.931], [-0.731, 10.12, 8.939], [1.549, 2.934, 8.972], [-0.831, 12.837, 8.983], [1.77, 5.834, 9.023], [4.11, 4.192, 9.063], [1.572, 11.569, 9.09], [-0.029, 5.79, 9.36], [2.521, 10.033, 9.464], [2.475, 1.441, 9.485], [1.469, 11.638, 11.388], [3.875, 3.992, 11.233], [-1.016, 11.636, 11.591], [1.388, 3.81, 11.633], [4.13, 1.363, 11.629], [2.095, 6.308, 11.105], [1.578, 8.924, 11.658], [-0.441, 6.496, 11.748], [-0.913, 9.05, 11.754], [1.636, 1.256, 11.887], [2.913, 5.157, 13.416], [2.889, -0.077, 13.536], [0.366, 10.377, 13.526], [2.916, 2.663, 13.539], [0.431, 5.092, 13.666], [2.829, 10.332, 13.551], [0.391, 2.544, 13.644], [2.868, 7.648, 13.533], [0.342, -0.054, 13.573], [0.384, 7.827, 13.708], [1.614, 11.632, 15.54], [-0.878, 11.622, 15.536], [-0.861, 9.038, 15.541], [1.648, 9.058, 15.556], [4.19, 3.85, 15.564], [1.71, 3.858, 15.565], [1.627, 1.262, 15.505], [4.105, 1.269, 15.537], [1.623, 6.448, 15.532], [-0.876, 6.421, 15.538], [2.876, -0.004, 17.5], [0.367, 10.326, 17.492], [2.865, 10.333, 17.517], [2.866, 7.722, 17.504], [2.91, 5.147, 17.524], [2.935, 2.575, 17.534], [0.443, 2.562, 17.509], [0.382, -0.014, 17.489], [0.368, 7.724, 17.5], [0.423, 5.147, 17.526], [1.619, 11.635, 19.447], [-0.865, 11.643, 19.433], [-0.907, 9.029, 19.464], [1.585, 9.016, 19.448], [4.202, 3.864, 19.532], [1.702, 3.852, 19.512], [1.689, 1.279, 19.492], [4.184, 1.293, 19.484], [1.636, 6.43, 19.498], [-0.857, 6.434, 19.487]]}}, {"contact_face": "(111)", "contact_strains_percent": [-5.6, -5.6], "area_angstrom2": 43.0, "formula": "Au12Cu36Ga36O54", "electron_barrier_eV": 1.67, "hole_barrier_eV": 2.95, "interface_energy_J_per_m2": 1.07, "k_mesh": [6, 4, 1], "largest_force_eV_per_angstrom": 0.015, "relaxation_settled": true, "thickest_mixed_layer_angstrom": 0.0, "contact_atoms": 48, "contact_atoms_over_3.6_angstrom_from_the_semiconductors": 32, "structure_from_the_learned_potential": {"lattice_angstrom": [[4.984, 0.0, 0.0], [-0.0, 8.633, 0.0], [3.08, 1.788, 34.798]], "species": ["Cu", "Cu", "Cu", "Cu", "Au", "Au", "Cu", "Cu", "Cu", "Cu", "Au", "Au", "Cu", "Cu", "Cu", "Cu", "Ga", "Ga", "O", "O", "O", "O", "O", "O", "Ga", "Ga", "Ga", "Ga", "O", "O", "O", "O", "O", "O", "Ga", "Ga", "Ga", "Ga", "O", "O", "O", "O", "O", "O", "Ga", "Ga", "Ga", "Ga", "O", "O", "O", "O", "O", "O", "Ga", "Ga", "Ga", "Ga", "O", "O", "O", "O", "O", "O", "Ga", "Ga", "Ga", "Ga", "O", "O", "O", "O", "O", "O", "Ga", "Ga", "Ga", "Ga", "O", "O", "O", "O", "O", "O", "Ga", "Ga", "Ga", "Ga", "O", "O", "O", "O", "O", "O", "Ga", "Ga", "Ga", "Ga", "O", "O", "O", "O", "O", "O", "Ga", "Ga", "Cu", "Cu", "Cu", "Cu", "Au", "Au", "Cu", "Cu", "Cu", "Cu", "Au", "Au", "Cu", "Cu", "Cu", "Cu", "Cu", "Cu", "Cu", "Cu", "Cu", "Cu", "Au", "Au", "Cu", "Cu", "Cu", "Cu", "Cu", "Cu", "Au", "Au"], "cartesian_positions_angstrom": [[4.242, 4.118, -14.342], [1.75, 8.435, -14.343], [2.994, 6.256, -14.341], [0.502, 1.939, -14.341], [0.508, 6.301, -13.394], [3.0, 1.984, -13.394], [1.685, 4.103, -13.459], [4.178, 8.42, -13.461], [4.938, 3.009, -12.028], [2.447, 7.327, -12.028], [3.515, 5.05, -11.843], [1.023, 0.733, -11.843], [2.262, 2.939, -11.032], [4.755, 7.256, -11.031], [1.06, 5.142, -11.004], [3.552, 0.825, -11.004], [-0.004, 2.909, -9.578], [2.488, 7.225, -9.579], [4.073, 1.377, -9.04], [1.58, 5.694, -9.041], [1.782, 2.836, -9.02], [4.274, 7.152, -9.021], [1.696, 0.106, -8.922], [4.189, 4.423, -8.921], [2.515, 4.323, -8.044], [0.023, 0.006, -8.044], [0.011, 5.747, -7.695], [2.502, 1.43, -7.696], [3.276, 5.654, -6.748], [0.782, 1.337, -6.749], [3.476, 0.015, -6.737], [0.982, 4.331, -6.738], [0.76, 7.282, -6.743], [3.251, 2.965, -6.743], [0.002, 2.88, -5.903], [2.495, 7.198, -5.904], [4.981, 0.001, -5.283], [2.488, 4.318, -5.284], [1.736, 8.504, -4.495], [4.232, 1.569, -4.482], [1.51, 2.879, -4.484], [4.228, 4.188, -4.494], [1.738, 5.887, -4.484], [4.003, 7.196, -4.484], [2.492, 1.439, -3.657], [-0.0, 5.755, -3.657], [-0.0, 2.878, -3.064], [2.492, 7.194, -3.064], [0.757, 4.445, -2.24], [3.249, 2.75, -2.24], [0.979, 1.439, -2.24], [3.249, 0.128, -2.24], [0.757, 7.066, -2.24], [3.471, 5.755, -2.24], [2.492, 4.316, -1.417], [-0.0, 0.0, -1.417], [2.492, 1.439, -0.823], [-0.0, 5.755, -0.823], [4.228, 1.311, -0.0], [1.736, 3.006, -0.0], [4.005, 4.316, -0.0], [1.736, 5.627, -0.0], [4.228, 7.322, -0.0], [1.513, 8.633, -0.0], [-0.0, 2.878, 0.823], [2.492, 7.194, 0.823], [2.492, 4.316, 1.417], [4.984, 8.633, 1.417], [3.249, 5.884, 2.24], [0.757, 4.188, 2.24], [3.471, 2.878, 2.24], [0.757, 1.567, 2.24], [3.249, 8.505, 2.24], [0.979, 7.194, 2.24], [-0.0, 5.755, 3.064], [2.492, 1.439, 3.064], [-0.0, 2.878, 3.657], [2.492, 7.194, 3.657], [1.736, 2.749, 4.495], [4.227, 4.449, 4.484], [1.51, 5.754, 4.483], [4.227, 7.066, 4.495], [1.735, 0.132, 4.484], [4.002, 1.438, 4.483], [2.492, 4.32, 5.283], [4.985, 8.637, 5.283], [-0.004, 5.756, 5.903], [2.488, 1.438, 5.903], [0.791, 7.301, 6.742], [3.283, 2.984, 6.743], [0.744, 1.315, 6.74], [3.235, 5.632, 6.739], [0.944, 4.308, 6.748], [3.437, 8.624, 6.748], [0.003, 2.864, 7.696], [2.495, 7.181, 7.696], [4.968, 8.617, 8.044], [2.475, 4.3, 8.044], [1.551, 2.903, 8.925], [4.043, 7.22, 8.924], [4.13, 4.194, 9.021], [1.638, 8.51, 9.021], [4.249, 1.479, 9.04], [1.758, 5.797, 9.039], [4.961, 5.776, 9.574], [2.469, 1.459, 9.574], [4.981, 1.641, 11.004], [2.489, 5.957, 11.004], [1.306, 8.133, 11.026], [3.799, 3.818, 11.027], [3.837, 8.101, 11.84], [1.346, 3.784, 11.84], [4.893, 5.85, 12.023], [2.398, 1.532, 12.024], [0.579, 0.59, 13.456], [3.073, 4.908, 13.454], [1.76, 7.028, 13.392], [4.251, 2.71, 13.391], [3.048, 0.532, 14.337], [1.782, 2.698, 14.336], [0.557, 4.849, 14.336], [4.275, 7.015, 14.336], [3.64, 3.817, 15.718], [4.904, 1.635, 15.722], [1.048, 3.733, 16.592], [1.148, 8.133, 15.72], [2.412, 5.951, 15.721], [3.54, 8.049, 16.593], [2.467, 1.674, 16.683], [4.959, 5.99, 16.683], [1.702, 2.664, 19.072], [2.937, 9.165, 19.072], [4.306, 2.736, 18.2], [4.194, 6.981, 19.072], [5.429, 4.849, 19.073], [1.813, 7.052, 18.201], [5.38, 9.111, 18.111], [2.888, 4.795, 18.11]]}, "structure_relaxed_in_r2scan": {"lattice_angstrom": [[4.984, 0.0, 0.0], [0.0, 8.633, 0.0], [3.074, 1.743, 34.758]], "species": ["Cu", "Cu", "Cu", "Cu", "Au", "Au", "Cu", "Cu", "Cu", "Cu", "Au", "Au", "Cu", "Cu", "Cu", "Cu", "Ga", "Ga", "O", "O", "O", "O", "O", "O", "Ga", "Ga", "Ga", "Ga", "O", "O", "O", "O", "O", "O", "Ga", "Ga", "Ga", "Ga", "O", "O", "O", "O", "O", "O", "Ga", "Ga", "Ga", "Ga", "O", "O", "O", "O", "O", "O", "Ga", "Ga", "Ga", "Ga", "O", "O", "O", "O", "O", "O", "Ga", "Ga", "Ga", "Ga", "O", "O", "O", "O", "O", "O", "Ga", "Ga", "Ga", "Ga", "O", "O", "O", "O", "O", "O", "Ga", "Ga", "Ga", "Ga", "O", "O", "O", "O", "O", "O", "Ga", "Ga", "Ga", "Ga", "O", "O", "O", "O", "O", "O", "Ga", "Ga", "Cu", "Cu", "Cu", "Cu", "Au", "Au", "Cu", "Cu", "Cu", "Cu", "Au", "Au", "Cu", "Cu", "Cu", "Cu", "Cu", "Cu", "Cu", "Cu", "Cu", "Cu", "Au", "Au", "Cu", "Cu", "Cu", "Cu", "Cu", "Cu", "Au", "Au"], "cartesian_positions_angstrom": [[4.247, 4.139, -14.322], [1.754, 8.455, -14.322], [3.009, 6.262, -14.328], [0.517, 1.945, -14.328], [0.526, 6.32, -13.388], [3.018, 2.004, -13.388], [1.677, 4.107, -13.447], [4.169, 8.424, -13.448], [4.94, 3.016, -12.001], [2.448, 7.333, -12.001], [3.534, 5.066, -11.869], [1.042, 0.749, -11.869], [2.279, 2.955, -11.028], [4.771, 7.272, -11.028], [1.08, 5.15, -11.01], [3.572, 0.833, -11.01], [-0.003, 2.908, -9.572], [2.489, 7.224, -9.572], [4.07, 1.37, -9.029], [1.577, 5.687, -9.029], [1.786, 2.83, -9.007], [4.278, 7.147, -9.007], [1.7, 0.09, -8.876], [4.193, 4.407, -8.876], [2.513, 4.32, -8.036], [0.021, 0.003, -8.036], [0.011, 5.744, -7.695], [2.503, 1.428, -7.695], [3.273, 5.653, -6.731], [0.78, 1.336, -6.732], [3.476, 0.015, -6.719], [0.984, 4.331, -6.719], [0.753, 7.277, -6.72], [3.246, 2.96, -6.72], [0.001, 2.881, -5.902], [2.493, 7.197, -5.902], [4.98, 0.001, -5.282], [2.487, 4.318, -5.282], [1.734, 8.504, -4.486], [4.232, 1.568, -4.472], [1.51, 2.882, -4.472], [4.226, 4.188, -4.486], [1.74, 5.885, -4.472], [4.003, 7.198, -4.472], [2.492, 1.439, -3.657], [0.0, 5.755, -3.657], [0.0, 2.878, -3.064], [2.492, 7.194, -3.064], [0.757, 4.445, -2.24], [3.249, 2.75, -2.24], [0.979, 1.439, -2.24], [3.249, 0.128, -2.24], [0.757, 7.066, -2.24], [3.471, 5.755, -2.24], [2.492, 4.316, -1.417], [0.0, 0.0, -1.417], [2.492, 1.439, -0.823], [0.0, 5.755, -0.823], [4.228, 1.311, 0.0], [1.736, 3.006, 0.0], [4.005, 4.316, 0.0], [1.736, 5.627, 0.0], [4.228, 7.322, 0.0], [1.513, 8.633, 0.0], [0.0, 2.878, 0.823], [2.492, 7.194, 0.823], [2.492, 4.316, 1.417], [4.984, 8.633, 1.417], [3.249, 5.884, 2.24], [0.757, 4.188, 2.24], [3.471, 2.878, 2.24], [0.757, 1.567, 2.24], [3.249, 8.505, 2.24], [0.979, 7.194, 2.24], [0.0, 5.755, 3.064], [2.492, 1.439, 3.064], [0.0, 2.878, 3.657], [2.492, 7.194, 3.657], [1.736, 2.751, 4.486], [4.226, 4.449, 4.473], [1.51, 5.752, 4.471], [4.228, 7.067, 4.486], [1.733, 0.132, 4.472], [4.002, 1.436, 4.472], [2.493, 4.322, 5.283], [4.985, 8.638, 5.283], [-0.003, 5.756, 5.902], [2.488, 1.439, 5.902], [0.798, 7.302, 6.721], [3.289, 2.985, 6.721], [0.74, 1.312, 6.719], [3.233, 5.629, 6.719], [0.943, 4.308, 6.732], [3.436, 8.626, 6.733], [0.003, 2.862, 7.694], [2.496, 7.179, 7.694], [4.97, 8.615, 8.038], [2.478, 4.298, 8.037], [1.561, 2.887, 8.877], [4.053, 7.204, 8.877], [4.13, 4.185, 9.008], [1.638, 8.501, 9.008], [4.253, 1.476, 9.029], [1.761, 5.792, 9.029], [4.958, 5.772, 9.573], [2.466, 1.455, 9.573], [4.968, 1.653, 11.004], [2.476, 5.97, 11.004], [1.286, 8.15, 11.035], [3.778, 3.834, 11.035], [3.814, 8.119, 11.87], [1.322, 3.803, 11.87], [4.886, 5.876, 12.004], [2.394, 1.559, 12.004], [0.595, 0.602, 13.454], [3.087, 4.919, 13.453], [1.748, 7.023, 13.391], [4.24, 2.706, 13.39], [3.05, 0.532, 14.332], [1.775, 2.712, 14.329], [0.558, 4.848, 14.332], [4.267, 7.029, 14.329], [3.639, 3.815, 15.719], [4.905, 1.634, 15.73], [1.056, 3.741, 16.584], [1.147, 8.132, 15.719], [2.413, 5.95, 15.729], [3.548, 8.057, 16.584], [2.457, 1.671, 16.655], [4.949, 5.987, 16.655], [1.703, 2.652, 19.043], [2.934, 9.153, 19.036], [4.301, 2.714, 18.178], [4.195, 6.969, 19.043], [5.426, 4.836, 19.036], [1.809, 7.03, 18.178], [5.391, 9.1, 18.11], [2.898, 4.784, 18.11]]}}], "notes_on_the_results": {"notes": ["in cell 2 part of the thin contact has sheared or left its crystal's sites, and the interface energy includes what that gained"]}, "run_times": ["structure search with the learned potential PET-MAD, 3 runs (152 to 207 atoms): 802 to 1,273 s each on 16 vCPUs (AMD EPYC).", "r²SCAN relaxation in our DFT code (207 atoms): 1,284 s on 16 vCPUs (AMD EPYC).", "r²SCAN single point in our DFT code (207 atoms): 2,016 s on 16 vCPUs (AMD EPYC).", "structure search with the learned potential PET-MAD (138 atoms): 1,650 s on 16 vCPUs (AMD EPYC).", "r²SCAN relaxation of a contact's cell in our DFT code (138 atoms): 243 s on 16 vCPUs (Intel Xeon).", "r²SCAN single point of a contact's cell in our DFT code (138 atoms): 213 s on 16 vCPUs (AMD EPYC).", "r²SCAN single point of the bulk semiconductor in our DFT code (10 atoms): 3 s on 16 vCPUs (AMD EPYC).", "r²SCAN single points of the bulk references in our DFT code, 6 runs (1 to 10 atoms): 4 to 8 s each on 8 vCPUs (AMD EPYC, Intel Xeon)."]}